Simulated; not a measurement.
{"material": "amorphous SiO₂/largely crystalline HfO₂ with an oxide layer of 75% In and 25% Sr", "family": "dipole layers between amorphous silica and largely crystalline hafnia", "design": {"dopant": "In", "codopant": "Sr", "share": 25}, "added_cations_1e14_per_cm2": {"In": 5.44, "Sr": 1.81}, "method": "Learned potentials made this structure. NEP89 quenched the two films, and PET-MAD relaxed them, and then, with every mass set to 25 u, melted the middle of the stack at 5000 K, held it at 3200 K for 4.5 ps, cooled it to 1400 K in 9 ps and then to 100 K, and relaxed it. r²SCAN at 500 eV (PAW, Γ point, dipole correction) then relaxed it for up to 12 steps, towards 0.12 eV/Å. Atoms tagged 0 stayed where the potentials put them, and those tagged 2 moved as one body. The undoped stacks' and crystalline oxides' values were calculated beforehand in the DFT code, with the same PAW files. A threshold shift is the vacuum step of a blank, which is the same stack with a layer of HfO₂, less this stack's.", "check_against_measurements": "This method missed its check: for six elements, differences between mean shifts were 0.32 V off, where 0.25 was allowed and predicting no change gives 0.44. That supports a large change's direction, and not its size. The other quantities are unchecked. No measured shift was compared for In. Measured with Sr alone, in other stacks: the most negative of five caps of unknown dose (Kirsch et al., Applied Physics Letters, 2008), whose shifts were 0.25 to 0.6 V in size (Sivasubramani et al., VLSI Symposium 2007).", "limits": "There is no silicon channel, gate metal or fixed charge, and the layer was put at the interface by hand. The potentials have no explicit long-range electrostatics. PET-MAD's energies favour large dipoles more than r²SCAN's do, so it probably exaggerates differences between layers. The slab's free faces can set its gap. The melt's height is fixed by an assumed volume for each oxide, which the added thickness mostly repeats.", "note": "This is one small glass. Its step scatters from glass to glass by 0.6 to 1.2 V, depending on the layer, so only the mean of many is a prediction. A state's shares are as the DFT code divides it among the atoms, and another division would give other shares.", "zero_of_the_shifts": "The blank only adds HfO₂ to HfO₂, which should shift nothing, yet its vacuum step lies 0.26 ± 0.05 V from that of the stack with no layer, for an unknown cause. So the zero of these shifts is unsure by about that much, and those from the blank were mostly more negative than the measured ones.", "threshold_shift_of_all_cells_V": {"mean": -0.549, "standard_error": 0.076, "cells": 127, "mean_from_the_stack_with_no_layer": -0.278}, "r2SCAN": {"vacuum_step_hafnia_less_silica_eV": -1.056, "slab_gap_eV": 3.033, "highest_filled_state_shares": {"O": 0.95, "Si": 0.0, "Hf": 0.04, "In": 0.0, "Sr": 0.0}, "lowest_empty_state_shares": {"O": 0.55, "Si": 0.01, "Hf": 0.1, "In": 0.33, "Sr": 0.01}, "threshold_shift_V": 0.029, "largest_force_left_eV_per_angstrom": 0.107, "dopants": {"In": {"effective_coordination_number": 4.59, "oxygen_bond_angstrom": 2.107, "share_of_its_oxygens_on_Si": 0.13, "share_of_its_oxygens_on_Hf": 0.83}, "Sr": {"effective_coordination_number": 5.67, "oxygen_bond_angstrom": 2.6, "share_of_its_oxygens_on_Si": 0.23, "share_of_its_oxygens_on_Hf": 0.85}}, "Si_O_Si_bridges": 45, "oxygens_on_one_Si": 6, "O_O_bonds": 0}, "structure_from_the_learned_potentials": {"cell_angstrom": [10.5, 10.5, 29.0], "elements": "O Si O Si O O O O O O Si O Si O O O O Si O Si O O O Si O O Si O O O O Si Si Si O O Si O Si O O O O O O O Si Si Si O Si O Si Si O Si O O O O Si O Si Si O O O O O O Si O O Hf O O O O O O O Hf O O Hf O O Hf Hf Hf Hf O O O O O Hf O O O O O Hf O Hf Hf Hf O Hf O Hf Hf O O O Hf O Hf Hf O O O O Hf O O O O O O Hf O O Hf O O Hf O O Hf Hf O O O In O In O O In In O In Sr O O O O O O Sr O In", "tags": "1000110001011011010110111001100111110001110011100010011110000100000001001121121222111222111222112121122121211221121121122122122221122211211222111111111111111111111", "positions_angstrom": [[10.026, 1.755, 11.659], [8.499, 0.38, 6.454], [6.005, 5.307, 8.047], [9.253, 5.872, 6.989], [5.202, 2.379, 11.806], [7.15, 3.732, 9.756], [2.183, 1.842, 8.235], [8.112, 10.235, 7.898], [0.698, 2.908, 6.315], [6.236, 9.043, 9.577], [9.8, 2.844, 7.162], [0.184, 5.498, 9.944], [1.039, 1.952, 9.361], [5.594, 0.103, 7.428], [1.122, 4.583, 12.379], [7.528, 1.441, 12.308], [1.512, 9.627, 7.904], [5.813, 8.761, 11.173], [10.091, 1.973, 8.498], [9.531, 6.603, 9.775], [4.605, 4.127, 10.065], [7.318, 10.379, 5.442], [6.588, 1.053, 9.778], [5.005, 3.999, 11.663], [5.492, 10.261, 11.764], [7.854, 5.862, 6.157], [1.434, 7.113, 6.14], [10.423, 9.758, 12.246], [2.637, 8.405, 9.868], [1.994, 0.681, 5.875], [9.397, 4.352, 7.528], [0.072, 8.22, 11.943], [0.699, 0.654, 11.872], [1.368, 4.795, 10.793], [8.263, 6.026, 10.589], [4.472, 7.773, 11.444], [5.011, 2.874, 6.24], [5.503, 6.865, 5.939], [4.252, 7.87, 5.947], [7.021, 8.124, 12.017], [1.744, 0.928, 12.998], [1.24, 0.669, 10.323], [9.069, 6.907, 8.253], [4.816, 9.271, 5.231], [10.085, 7.967, 10.429], [2.66, 5.84, 10.669], [7.667, 4.606, 11.025], [2.5, 8.381, 8.296], [2.096, 2.129, 6.631], [8.59, 2.023, 6.432], [2.937, 7.387, 11.072], [5.71, 4.23, 5.658], [5.738, 3.947, 8.923], [8.87, 2.32, 12.6], [8.649, 3.843, 12.037], [6.225, 1.157, 11.383], [1.48, 3.327, 10.144], [1.685, 7.072, 7.76], [0.053, 6.23, 6.022], [9.991, 10.393, 6.148], [1.025, 9.971, 6.374], [6.33, 4.923, 11.894], [6.66, 10.376, 8.61], [6.28, 5.552, 6.446], [3.852, 8.416, 7.414], [5.303, 1.534, 5.358], [3.381, 3.003, 6.205], [5.571, 2.79, 7.784], [1.128, 8.597, 5.545], [6.223, 0.729, 18.009], [5.718, 0.02, 5.805], [2.946, 6.941, 5.454], [1.107, 10.325, 20.119], [4.524, 5.451, 14.732], [6.379, 9.249, 21.949], [0.302, 1.238, 17.104], [0.85, 2.272, 19.568], [6.376, 4.002, 21.95], [10.454, 6.494, 15.507], [8.129, 3.676, 23.761], [8.128, 8.927, 23.762], [4.626, 5.116, 22.244], [0.791, 5.262, 20.129], [7.458, 5.899, 17.506], [9.961, 0.691, 19.32], [9.877, 9.25, 21.946], [1.135, 1.234, 23.709], [8.127, 10.365, 22.236], [1.937, 0.196, 16.496], [2.963, 1.138, 19.608], [9.954, 2.669, 15.994], [9.88, 1.275, 21.754], [4.629, 1.234, 23.708], [2.875, 4.003, 21.951], [1.0, 3.8, 15.414], [0.328, 7.123, 17.927], [4.629, 10.364, 22.236], [2.64, 5.245, 18.024], [1.126, 3.674, 23.769], [9.768, 7.265, 13.002], [8.055, 2.756, 16.407], [6.378, 6.526, 21.759], [2.877, 7.78, 23.34], [8.562, 2.389, 19.352], [2.877, 2.527, 23.336], [6.848, 4.236, 16.438], [9.878, 2.529, 23.337], [2.768, 10.11, 18.121], [9.907, 8.241, 16.498], [1.123, 8.927, 23.763], [1.128, 5.114, 22.243], [10.055, 3.781, 19.564], [5.18, 3.393, 15.429], [2.88, 1.28, 21.748], [8.015, 0.159, 20.117], [1.159, 5.355, 16.769], [4.623, 3.674, 23.764], [4.173, 4.134, 18.598], [6.294, 7.21, 16.436], [9.881, 3.999, 21.95], [8.12, 1.237, 23.706], [9.304, 9.663, 17.939], [1.134, 6.486, 23.712], [1.126, 10.366, 22.235], [8.403, 5.087, 20.105], [2.882, 6.53, 21.756], [2.876, 9.254, 21.954], [9.877, 6.526, 21.759], [8.129, 6.486, 23.714], [5.014, 5.548, 16.772], [6.525, 1.882, 19.649], [6.376, 1.276, 21.75], [4.629, 8.924, 23.762], [6.378, 7.778, 23.341], [3.273, 2.314, 17.868], [2.611, 5.8, 15.08], [9.878, 7.782, 23.338], [4.463, 10.393, 20.152], [4.796, 5.501, 19.958], [6.376, 2.529, 23.334], [8.13, 5.116, 22.241], [4.628, 6.483, 23.718], [8.046, 7.797, 19.681], [4.547, 2.599, 20.001], [0.939, 6.035, 13.759], [3.458, 0.87, 15.441], [4.906, 1.653, 16.642], [7.982, 8.126, 15.633], [6.996, 5.533, 14.828], [6.701, 6.224, 19.526], [7.659, 7.17, 13.646], [5.696, 8.121, 18.119], [7.26, 9.414, 18.646], [3.418, 8.075, 19.548], [10.192, 4.179, 17.595], [9.381, 2.297, 14.12], [1.683, 7.679, 12.188], [4.077, 4.529, 12.874], [5.201, 7.312, 14.741], [0.887, 9.222, 15.741], [2.729, 2.709, 13.858], [6.082, 3.429, 18.196], [9.848, 6.839, 19.711]]}, "structure_after_r2SCAN": {"cell_angstrom": [10.5, 10.5, 29.0], "elements": "O Si O Si O O O O O O Si O Si O O O O Si O Si O O O Si O O Si O O O O Si Si Si O O Si O Si O O O O O O O Si Si Si O Si O Si Si O Si O O O O Si O Si Si O O O O O O Si O O Hf O O O O O O O Hf O O Hf O O Hf Hf Hf Hf O O O O O Hf O O O O O Hf O Hf Hf Hf O Hf O Hf Hf O O O Hf O Hf Hf O O O O Hf O O O O O O Hf O O Hf O O Hf O O Hf Hf O O O In O In O O In In O In Sr O O O O O O Sr O In", "tags": "1000110001011011010110111001100111110001110011100010011110000100000001001121121222111222111222112121122121211221121121122122122221122211211222111111111111111111111", "positions_angstrom": [[9.817, 1.627, 11.536], [8.499, 0.38, 6.454], [6.005, 5.307, 8.047], [9.253, 5.872, 6.989], [5.062, 2.409, 11.763], [7.15, 3.725, 9.743], [2.183, 1.842, 8.235], [8.112, 10.235, 7.898], [0.698, 2.908, 6.315], [6.207, 9.047, 9.532], [9.8, 2.844, 7.162], [0.14, 5.454, 9.87], [1.04, 1.948, 9.356], [5.594, 0.103, 7.428], [1.122, 4.58, 12.267], [7.348, 1.476, 12.315], [1.512, 9.627, 7.904], [5.764, 8.786, 11.115], [10.091, 1.973, 8.498], [9.524, 6.599, 9.762], [4.589, 4.169, 10.03], [7.318, 10.379, 5.442], [6.54, 1.06, 9.768], [4.96, 4.047, 11.629], [5.341, 10.273, 11.691], [7.854, 5.862, 6.157], [1.434, 7.113, 6.14], [10.433, 9.705, 12.219], [2.672, 8.448, 9.859], [1.994, 0.681, 5.875], [9.397, 4.352, 7.528], [0.141, 8.189, 11.868], [0.576, 0.663, 11.882], [1.365, 4.812, 10.694], [8.258, 6.038, 10.602], [4.491, 7.722, 11.393], [5.011, 2.874, 6.24], [5.503, 6.865, 5.939], [4.252, 7.87, 5.947], [7.022, 8.256, 11.941], [1.459, 1.059, 13.118], [1.261, 0.721, 10.39], [9.069, 6.907, 8.253], [4.816, 9.271, 5.231], [10.153, 7.956, 10.351], [2.631, 5.866, 10.539], [7.658, 4.606, 11.007], [2.5, 8.381, 8.296], [2.096, 2.129, 6.631], [8.59, 2.023, 6.432], [2.943, 7.383, 11.027], [5.71, 4.23, 5.658], [5.738, 3.947, 8.923], [8.748, 2.274, 12.529], [8.634, 3.826, 12.014], [6.085, 1.172, 11.346], [1.499, 3.331, 10.096], [1.685, 7.072, 7.76], [0.053, 6.23, 6.022], [9.991, 10.393, 6.148], [1.025, 9.971, 6.374], [6.321, 4.899, 11.872], [6.66, 10.376, 8.61], [6.28, 5.552, 6.446], [3.852, 8.416, 7.414], [5.303, 1.534, 5.358], [3.381, 3.003, 6.205], [5.571, 2.79, 7.784], [1.128, 8.597, 5.545], [6.105, 1.013, 17.773], [5.718, 0.02, 5.805], [2.946, 6.941, 5.454], [0.978, 10.534, 19.852], [4.348, 5.675, 14.623], [6.236, 9.514, 21.693], [0.238, 1.423, 16.858], [0.747, 2.491, 19.331], [6.233, 4.267, 21.694], [10.183, 6.666, 15.393], [7.986, 3.941, 23.505], [7.986, 9.192, 23.506], [4.484, 5.381, 21.988], [0.641, 5.518, 19.875], [7.368, 6.232, 17.268], [9.839, 0.904, 19.068], [9.734, 9.515, 21.689], [0.992, 1.498, 23.452], [7.984, 10.63, 21.979], [1.804, 0.345, 16.134], [2.826, 1.407, 19.322], [9.828, 2.859, 15.822], [9.738, 1.54, 21.498], [4.486, 1.498, 23.452], [2.732, 4.268, 21.695], [0.705, 4.114, 15.108], [0.251, 7.403, 17.742], [4.486, 10.629, 21.98], [2.524, 5.564, 17.854], [0.983, 3.939, 23.513], [9.758, 7.205, 12.832], [7.937, 3.049, 16.149], [6.235, 6.791, 21.503], [2.734, 8.045, 23.084], [8.468, 2.61, 19.072], [2.734, 2.792, 23.08], [6.738, 4.522, 16.29], [9.735, 2.794, 23.08], [2.617, 10.386, 17.798], [9.738, 8.457, 16.299], [0.98, 9.192, 23.507], [0.985, 5.379, 21.987], [9.931, 3.981, 19.399], [5.061, 3.649, 15.309], [2.737, 1.545, 21.492], [7.879, 0.419, 19.873], [0.987, 5.638, 16.683], [4.481, 3.939, 23.508], [4.076, 4.424, 18.331], [6.123, 7.508, 16.206], [9.738, 4.264, 21.694], [7.978, 1.502, 23.45], [9.141, 9.905, 17.693], [0.991, 6.751, 23.456], [0.984, 10.631, 21.979], [8.251, 5.332, 19.856], [2.739, 6.795, 21.5], [2.733, 9.519, 21.698], [9.734, 6.79, 21.503], [7.987, 6.75, 23.458], [4.899, 5.784, 16.649], [6.392, 2.166, 19.413], [6.233, 1.541, 21.494], [4.486, 9.188, 23.506], [6.236, 8.042, 23.084], [3.17, 2.623, 17.593], [2.432, 5.944, 14.995], [9.735, 8.047, 23.082], [4.3, 10.639, 19.883], [4.647, 5.751, 19.739], [6.233, 2.793, 23.078], [7.987, 5.38, 21.985], [4.485, 6.748, 23.462], [7.892, 8.061, 19.448], [4.414, 2.848, 19.727], [0.689, 5.873, 13.741], [3.386, 1.05, 15.172], [4.773, 1.853, 16.401], [7.832, 8.387, 15.385], [6.77, 5.816, 14.65], [6.544, 6.492, 19.28], [7.725, 7.286, 13.512], [5.531, 8.388, 17.898], [7.09, 9.677, 18.432], [3.182, 8.313, 19.262], [10.114, 4.362, 17.426], [9.297, 2.206, 14.024], [1.716, 7.67, 12.133], [4.012, 4.668, 12.772], [4.876, 7.566, 14.663], [0.733, 9.34, 15.492], [2.599, 2.887, 13.684], [6.061, 3.775, 18.078], [9.674, 7.074, 19.469]]}, "run_times": ["melt and quench of 2 cells with the learned potential PET-MAD, 64 runs (163 atoms): 2,027 to 4,912 s each on 4 vCPUs (AMD EPYC, Intel Xeon).", "r²SCAN relaxation, 127 runs (163 atoms): 136 to 1,043 s each on 16 vCPUs (AMD EPYC, Intel Xeon).", "HSE06 single point, 4 runs (163 atoms): 420 to 833 s each on 16 vCPUs (AMD EPYC, Intel Xeon)."]}